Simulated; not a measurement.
{"formula": "Fe3SnN", "space_group": "Pm-3m", "property": "optical response and colour of a metal", "method": {"name": "r²SCAN", "program": "dft", "known_error": "In our tests on 21 metals, its reflectance near 633 nm missed the measured one by 4 percentage points in the median, but by 19 to 28 in copper, TiN and AuAl₂, and in an earlier test by 38 in VN."}, "notes": ["The spectrum is that of independent particles, without local fields or spin–orbit coupling. The free electrons' damping isn't calculated, but taken as 0.1 eV. The transitions between bands are smeared by 0.1 eV, and their lifetimes, which would smooth peaks and dips, are left out.", "A reflectance is a flat surface's at normal incidence, and the colour is that of its mirror reflection in daylight. They and ε are means over polarisations. The film is free-standing and has that mean ε, and the sunlight is AM1.5G. The sphere is far smaller than the wavelength, and a value for a range is a mean over photon energy. The dip is the lowest clear local minimum from 390 to 750 nm, and its place is only rough.", "These are the figures of the magnetic order that is given, and can change much with that order. The plasma energy and colour can be far off if the moments are false.", "The lowest plasmon is taken as the first energy at which ε₁ rises through zero with an ε₂ under 2, or under 5 if that zero is sharp. The strongest peak of energy loss can lie far higher. Over 8 eV ε₁ often grazes zero, so the plasmon can be many eV wide, and another zero could have counted. Its energy hasn't been tested against measurement.", "The remaining notes are on the crystal's structure and ground state.", "r²SCAN can give a metal moments that are too large, or that the real one lacks, and can choose the wrong order."], "values": {"unscreened_plasma_energy_of_free_electrons_eV": 3.59, "lowest_plasmon_eV": 15.99, "interband_onset_eV": null, "reflectance_percent": {"450 nm": 57, "550 nm": 53, "633 nm": 51, "650 nm": 54}, "permittivity_at_633_nm": {"ε1": 1.7, "ε2": 19}, "dip_in_reflectance": {"wavelength_nm": 610, "reflectance_percent": 50}, "interband_ε2": {"0.5 eV": 52, "0.75 eV": 35, "1 eV": 29, "1.25 eV": 26, "1.5 eV": 31, "2 eV": 19, "3 eV": 12, "5 eV": 9.6}, "colour_CIELAB": {"L*": 78, "a*": -3, "b*": -3, "C*": 5}, "sunlight_absorbed_by_an_opaque_piece_percent": 43, "daylight_through_a_10_nm_film_percent": 20, "absorption_of_a_small_sphere_in_water_um2_per_um3": {"400 to 700 nm": 14, "700 to 1350 nm": 4.4}, "mean_interband_ε2_from_800_to_2500_nm": 32}, "structure": {"cell": {"a": 3.914}, "sites": [["Fe", "3c", 0, 0.5, 0.5], ["Sn", "1a", 0, 0, 0], ["N", "1b", 0.5, 0.5, 0.5]], "relaxed_in": "r²SCAN", "starting_structure": "a calculated one from the Open Quantum Materials Database"}, "ground_state": {"method": "r²SCAN", "program": "dft", "energy_above_hull_meV_per_atom": 152, "magnetic_order": "ferromagnetic"}, "notes_on_the_results": {"notes": ["The mean ε₁ first rises through zero at 0.86 eV, but with an ε₂ of 34 that is too damped to count as a plasmon. The lowest zero that is sharp, or has little loss, is the plasmon at 15.99 eV.", "Up to 8 eV, the mean ε₂ of the transitions between bands has local peaks of 27 at 2.4 eV, 11 at 4.6 eV and 10 at 5.8 eV. It is already over 1 at 0.3 eV, the lowest energy that is looked at, so no onset is given. A clear window, in which it stays under 1 just above the plasmon, is looked for only where the plasmon lies under 5 eV.", "The absorption of a small sphere of it in water has no strong, clear peak between 0.5 and 5 eV, but rises to 54 μm² per μm³ by 5 eV. The sphere's plasmon needs ε₁ near −3.5 and a small ε₂."]}, "run_times": {"this_property": ["r²SCAN single point with independent-particle optics (5 atoms, 2,048 k-points, 73 bands, k·p interpolation between the k-points, spin-polarised): 54 s on 4 vCPUs (AMD EPYC)."]}}